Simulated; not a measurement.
{"formula": "CdCoPu2O8", "space_group": "Cmmm", "property": "relaxed structure and formation energy", "method": {"name": "r²SCAN+U (U = 2.3 eV on Co and 1 eV on Pu)", "program": "dft", "known_error": "On 18 oxides and halides of Np and Pu in our tests, each left out of the fit of its elements' energies, it missed measured formation enthalpies by 0.04 eV per atom on average, but, partly against estimated enthalpies, it put some halides 0.05 to 0.27 too low."}, "notes": ["A learned potential took the relaxation's first steps, and DFT finished it. No distortion of lower symmetry was looked for, except any that an order of spins or orbitals brings, so the crystal may be unstable against one.", "The values with spin–orbit coupling rest on a further run, with no atom moved and the spins started along c. All the others leave it out.", "The hull is built from a list of measured and predicted phases of these elements, in the same method. Most of those were relaxed by a learned potential and then loosely by DFT, which in a few left the potential's cell as it was.", "The energies of the metals with a U, and of O₂, F₂ and Cl₂, each have a shift that is fitted to measured formation enthalpies.", "The density takes Pu's mass number as 244.", "A label such as O1 counts that element's sites, in the structure's order.", "The formation energy is relative to hcp Cd, Co's fitted energy, Pu's fitted energy and O₂'s fitted energy.", "Our list of phases has no other structure of this formula, so none was compared.", "The moments on plutonium are the spins alone, without the orbital moment, which opposes the spin and is usually as large or larger. The real moments on plutonium, and their order, may be quite different, or they may vanish.", "Plutonium has no stable isotope, so this crystal is radioactive.", "Its gap is called direct or indirect in the zone of the magnetic cell, which is twice as large as the crystal's primitive cell and folds its bands.", "The formation energy isn't corrected for spin–orbit coupling.", "In our tests on oxides, the gap in r²SCAN with a U missed measured ones by 0.5 eV on average, and was about as often too wide as too narrow.", "r²SCAN+U can choose the wrong magnetic order, or give one to a crystal that really has none."], "caution": "Some of these results are doubtful; see the notes after them.", "values": {"formation_energy_eV_per_atom": -2.155, "energy_above_hull_meV_per_atom": 127, "band_gap_eV": 0.98, "gap_is_direct": false, "least_direct_gap_eV": 1.05, "density_g_per_cm3": 8.37, "volume_Å3_per_atom": 13.02, "magnetic_order": "antiferromagnetic", "kind_of_order_is_decided_in_this_method": true, "net_moment_μB_per_formula_unit": 0.0, "band_gap_with_spin_orbit_eV": 0.92, "dimensions_of_bonding": 3, "is_polar": false, "nearest_neighbours_Å": {"Pu–O": 1.9, "Co–O": 2.03, "Cd–O": 2.13}, "neighbours": {"Cd": "6 O (2 at 2.13 and 4 at 2.33 Å) [CdO₆ octahedron, angles 74 to 106°]", "Co": "6 O (2 at 2.03 and 4 at 2.16 Å) [CoO₆ octahedron, angles 81 to 99°]", "Pu": "6 O (2 at 1.90 and 4 at 2.18 Å, the nearest two 176° apart) [PuO₆ octahedron, uneven bonds, angles 70 to 107°]", "O1": "1 Cd at 2.13 Å and 2 Pu at 2.18 Å", "O2": "1 Co at 2.03 Å and 2 Pu at 2.18 Å", "O3": "1 Pu at 1.90 Å, 1 Co at 2.16 Å and 1 Cd at 2.33 Å"}, "shortest_distances_of_other_pairs_Å": {"Pu–Pu": 3.43, "Cd–Co": 3.5, "Co–Pu": 3.72, "Cd–Pu": 3.76}, "lowest_mixture_of_other_formulas": [{"formula": "PuO2", "space_group": "Fm-3m", "share_of_atoms": 0.5, "formation_energy_eV_per_atom": -3.613, "structure_is_from": "the Materials Project"}, {"formula": "Co3O4", "space_group": "Fd-3m", "share_of_atoms": 0.194, "formation_energy_eV_per_atom": -1.309, "structure_is_from": "the Materials Project"}, {"formula": "CdO", "space_group": "Fm-3m", "share_of_atoms": 0.167, "formation_energy_eV_per_atom": -1.331, "structure_is_from": "the Materials Project"}, {"formula": "O2", "share_of_atoms": 0.139}], "energy_above_that_mixture_meV_per_atom": 127}, "structure": {"cell": {"a": 6.612, "b": 6.753, "c": 6.998}, "sites": [["Cd", "2a", 0, 0, 0], ["Co", "2d", 0, 0, 0.5], ["Pu", "4l", 0, 0.5, 0.2552], ["O", "4i", 0, 0.3156, 0], ["O", "4j", 0, 0.3005, 0.5], ["O", "8o", 0.2126, 0, 0.2658]], "relaxed_in": "r²SCAN+U (U = 2.3 eV on Co and 1 eV on Pu)", "before_relaxation": {"source": "a calculated one from the Alexandria database", "space_group": "Cmmm", "cell": {"a": 6.723, "b": 6.908, "c": 6.925}, "sites": [["Cd", "2a", 0, 0, 0], ["Co", "2d", 0, 0, 0.5], ["Pu", "4l", 0, 0.5, 0.2556], ["O", "4i", 0, 0.3189, 0], ["O", "4j", 0, 0.3036, 0.5], ["O", "8o", 0.211, 0, 0.2679]]}}, "notes_on_the_results": {"notes": ["Through its 6 O, Cd shares edges with 2 Co, and corners with 8 Pu. Through its 6 O, Co shares edges with 2 Cd, and corners with 8 Pu. Through its 6 O, Pu shares edges with 2 Pu, and corners with 4 Cd and 4 Co.", "An order of the f orbitals strains the crystal by up to 0.8% and shifts atoms by up to 0.06 Å, which is averaged out in the structure that is given.", "Occupations of the d and f shells' natural orbitals, out of 1 for each spin, with U = 2.3 eV on Co and 1 eV on Pu: Co, majority 1.00, 0.99 × 2, 0.98, 0.97 and minority 0.99, 0.97, 0.14, 0.09, 0.05; Pu, majority 0.99, 0.96, 0.60, 0.37, 0.34, 0.24, 0.18 and minority 0.38, 0.24, 0.20, 0.15, 0.11, 0.07, 0.01. These 5f orbitals are found without spin–orbit coupling, which would mix them, so the real states are combinations of them.", "The electrons with a U may settle in several states, and this is the lowest that a search found in this cell. The orbitals with a U have less symmetry than the starting structure, and the atoms were free to follow."]}, "run_times": {"relaxation_and_ground_state": ["The learned potential PET-OMat, first guess at the structure, which DFT may not use (12 atoms): 6 s on 4 vCPUs (AMD EPYC).", "r²SCAN+U single point, 19 runs: from 38 s (12 atoms, 72 k-points, spin-polarised) to 1.8 min (12 atoms, 108 k-points, spin-polarised, light settings) on 4 vCPUs (Intel Xeon), summing to 22 min.", "r²SCAN+U single point, 17 runs: from 22 s (24 atoms, 60 k-points, spin-polarised, light settings) to 1.9 min (12 atoms, 108 k-points, light settings) on 16 vCPUs (Intel Xeon), summing to 11 min.", "r²SCAN+U search for the lowest filling of the orbitals, 3 runs (spin-polarised, light settings): from 70 s to 8.0 min (both of those: 12 atoms, 3×3×3 k-mesh) on 4 vCPUs (Intel Xeon), summing to 11 min.", "r²SCAN+U relaxation, 6 runs (spin-polarised): from 66 s (12 atoms, 108 k-points, 9 steps) to 7.1 min (24 atoms, 128 k-points, 7 steps) on 16 vCPUs, summing to 19 min.", "r²SCAN+U single point with band energies, 4 runs (24 atoms, spin-polarised): from 39 s (36 k-points, bands at 15 k-points) to 1.7 min (128 k-points, bands at 139 k-points) on 16 vCPUs (Intel Xeon), summing to 5.3 min.", "r²SCAN+U+SOC single point with band energies (24 atoms, 36 k-points, bands at 15 k-points): 5.4 min on 16 vCPUs (Intel Xeon).", "Together these used 13 vCPU-hours."]}}